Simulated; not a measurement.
{"title": "Diffusion of Ge through HfN, by Hf vacancies", "series": ["Ge in conducting nitrides, on a metal's site", "Guests in HfN, on the Hf site"], "method": "Plane-wave PAW DFT in our DFT code, in a neutral periodic cell of the ideal crystal, of fixed size, at 0 K, with no zero-point energy or spin–orbit coupling. The learned potential PET-OMat-S 1.0 proposed starting structures, and gives none of the values. r²SCAN relaxed them with quicker settings: a 2×2×2 k-mesh, a smearing of 0.2 eV, coarser grids, larger cores for a host's late metals, and plane waves that fade out around 390 eV. r²SCAN's energies are single points at those structures, on a 6×6×6 mesh (interpolated from a coarser one) with that cutoff at 510 eV and a search for lower electronic and magnetic states, and are extrapolated from a smearing of 0.1 eV to none. PBEsol, RPBE and optB86b-vdW gave single points on the coarse mesh, with spin only where r²SCAN has moments and with those structures stretched to each one's own lattice, and take r²SCAN's correction for the mesh.", "search": "The potential found 4 forms and tried 33 paths between them. r²SCAN then made 5 relaxations, screened the saddles that could matter by single points, and made 2 climbing-image elastic bands, from bent starts. No saddle's vibrations were calculated. The search allows one vacancy, within 5.8 Å of the guest, and at most one host atom on a wrong site, so it leaves out clusters of vacancies. This is diffusion through the perfect lattice, while in a real film grain boundaries are often much faster.", "definitions": "The migration barrier is the highest saddle of the lowest path found on which the guest can travel without end, over the defect's lowest form. The pair has to travel as a whole, so the vacancy must also get round the guest, or leave it and come back. A binding energy is positive where the two attract. The activation energies are the highest saddle over the lone guest on its site, with and without the cost of making the vacancy, and hold at low temperature while few guests are paired. But where a vacancy costs less than the binding energy, most guests on these sites are paired in equilibrium, so the one with equilibrium vacancies counts from the pair, and equals the migration barrier. Clusters aren't allowed for. A guest that prefers another sort of site has to pay that difference too. A removed host atom goes to a reservoir at either of two limits. Each is where the host meets that pure element (hexagonal close-packed Hf; N₂ gas) or, if that comes first, where the other element's vacancies cost nothing. Each method has its own limits, which are named as in r²SCAN. These are outer bounds, which ignore antisites, the host's other compounds and any that the guest would form. A relaxation volume is by how much the defect would swell a free crystal, and directions are on the conventional cell's three axes.", "known_errors": "Against measurements, the main method's activation energies with equilibrium vacancies, taken at a pure element's chemical potential or midway between the two and not at these records' narrower limits, were 51% off on average (2.25 eV, and at worst 101% too high, for Mo in MoSi₂) for 10 cases in TiC, ZrC, NbC, NiAl, MoSi₂, TiSi₂, CoSi₂ and TiN, and 9 were too high. That misses our mark for the values. The other functionals erred alike. The cell's size and the search's limits explain a part. The rest, which wasn't tested, is probably that real samples are off stoichiometry, and diffuse by clusters of defects or along boundaries. So diffusion in a real film may be many decades faster. The barrier wasn't checked apart from the other terms. In tests, a final mesh 1.6 times as dense moved 9 barriers by 0.01 eV on average (0.4% of their size, and 0.03 eV at most), and 21 vacancies' formation energies by 0.03 eV on average (1.4% of their size, and 0.13 eV at most). Cells of twice the size moved 14 barriers by 0.09 eV on average (3.0% of their size, and 0.39 eV at most), and 12 vacancies' formation energies by 0.07 eV on average (2.3% of their size, and 0.29 eV at most). VASP in our DFT code's place moved 7 barriers by 0.01 eV on average (0.3% of their size, and 0.02 eV at most), and 4 vacancies' formation energies by 0.01 eV on average (0.3% of their size, and 0.02 eV at most). The search can miss a lower path or form. Of 53 routes that a test searched again, twice as hard and with other potentials, 4 ended with a saddle or a resting form over 0.1 eV lower, and 2 with one that much higher, by up to 23% of the barrier. Binding energies are less sure in proportion. The denser mesh moved 7 of them by 0.03 eV on average (9% of their size, and 0.06 eV at most), and the larger cells moved 10 by 0.04 eV (10%, and 0.14 eV at most).", "host": {"name": "HfN", "structure": "rock salt", "space_group": "Fm-3m (225)", "r²SCAN lattice constants, Å": [4.526, 4.526, 4.526], "r²SCAN bulk modulus, GPa": 282, "supercell": "128 sites, at least 12.8 Å from their images", "formation energy, eV per atom": {"r²SCAN": -1.88, "PBEsol": -1.88, "RPBE": -1.46, "optB86b-vdW": -1.88}, "r²SCAN mean Bader charges, e": {"Hf": 2.02, "N": -2.02}, "r²SCAN chemical potentials, in eV from the pure elements'": {"Hf-rich (where N vacancies cost nothing)": {"Hf": -0.43, "N": -3.33}, "N-rich (where Hf vacancies cost nothing)": {"Hf": -1.31, "N": -2.44}}}, "values": {"migration barrier, eV": {"r²SCAN": 3.08, "PBEsol": 3.42, "RPBE": 3.05, "optB86b-vdW": 3.38}, "vacancy's formation energy, eV": {"against pure Hf": {"r²SCAN": 1.31, "PBEsol": 2.24, "RPBE": 1.14, "optB86b-vdW": 1.97}, "Hf-rich (where N vacancies cost nothing)": {"r²SCAN": 0.89, "PBEsol": 1.9, "RPBE": 0.77, "optB86b-vdW": 1.66}, "N-rich (where Hf vacancies cost nothing)": {"r²SCAN": 0.0, "PBEsol": 0.0, "RPBE": 0.0, "optB86b-vdW": 0.0}}, "activation energy with equilibrium vacancies, eV": {"Hf-rich (where N vacancies cost nothing)": {"r²SCAN": 3.87, "PBEsol": 5.24, "RPBE": 3.75, "optB86b-vdW": 4.97}, "N-rich (where Hf vacancies cost nothing)": {"r²SCAN": 3.08, "PBEsol": 3.42, "RPBE": 3.05, "optB86b-vdW": 3.38}}, "binding energy of the lowest pair, eV": {"r²SCAN": 0.1, "PBEsol": 0.08, "RPBE": 0.06, "optB86b-vdW": 0.07}, "activation energy at a fixed concentration of vacancies, eV": {"r²SCAN": 2.98, "PBEsol": 3.34, "RPBE": 2.98, "optB86b-vdW": 3.31}, "r²SCAN binding energy of a pair 5.54 Å apart, partly with the quicker settings, eV": -0.03, "the path's highest hop that moves the guest": {"in which": "the guest moves 2.37 Å", "its top over the lowest pair, eV": {"r²SCAN": 0.55, "PBEsol": 1.14, "RPBE": 0.79, "optB86b-vdW": 1.02}}, "directions": "That barrier is for travel in all three dimensions.", "agreement": "r²SCAN, PBEsol, RPBE and optB86b-vdW put the migration barrier from 3.05 to 3.42 eV, a spread of 12% of r²SCAN's value."}, "rates": {"about": "Each is log₁₀ of a rate in s⁻¹, as ν exp(−E/kT) with that functional's energy. ν is 2.9 THz, the frequency in a sine-shaped well of the limiting hop's r²SCAN height, length and mass. That leaves out the entropy and the number of equivalent hops, which can add two or more decades, and an error of 0.1 eV is 0.75 decades at 400 °C.", "one pair's passages over the highest saddle": {"100 °C": {"r²SCAN": -29.2, "PBEsol": -33.7, "RPBE": -28.7, "optB86b-vdW": -33.1}, "400 °C": {"r²SCAN": -10.6, "PBEsol": -13.1, "RPBE": -10.3, "optB86b-vdW": -12.8}, "800 °C": {"r²SCAN": -2.0, "PBEsol": -3.6, "RPBE": -1.8, "optB86b-vdW": -3.4}}}, "the lowest form, in r²SCAN": {"form": "The guest is on a site of Hf, 0.1 Å from its centre. Empty site: Hf (4.4 Å from the guest).", "guest's nearest atoms' distances, Å": {"N": [2.06, 2.31, 2.31, 2.32, 2.32, 2.48]}, "guest's Bader charge, e": 1.08, "guest's Bader volume, Å³": 11.5, "guest's moment, μB": 0.0, "relaxation volume, Å³": -0.4, "atoms around the guest (x y z from it, Å)": "N 2.06 0.00 0.00; N -0.08 0.00 2.31; N -0.08 2.31 0.00; N -0.08 -2.32 0.00; N -0.08 0.00 -2.32; N -2.48 0.00 0.00; Hf 2.21 2.23 0.00; Hf 2.21 0.00 2.23; Hf 2.21 0.00 -2.23; Hf 2.21 -2.23 0.00; Hf -0.10 2.25 -2.26; Hf -0.10 -2.26 2.25; Hf -0.10 2.26 2.26; Hf -0.10 -2.26 -2.26; Hf -2.36 0.00 2.24; Hf -2.36 2.24 0.00; Hf -2.36 0.00 -2.25; Hf -2.36 -2.25 0.00"}, "the highest saddle, in r²SCAN": {"on a hop in which": "an atom of Hf moves 3.11 Å", "that atom's nearest atoms' distances, Å": {"N": [1.97, 2.1, 2.14, 2.44], "Ge": [2.55]}, "guest's nearest atoms' distances, Å": {"N": [1.97, 1.98, 2.09], "Hf": [2.55]}, "guest's Bader charge, e": 1.06, "guest's Bader volume, Å³": 11.1, "guest's moment, μB": 0.0, "relaxation volume, Å³": 5.8, "atoms around the guest (x y z from it, Å)": "N 0.21 -1.93 -0.29; N 0.20 0.25 1.96; N -2.06 0.24 -0.27; Hf 0.96 1.84 -1.48; N 2.51 0.28 -0.42; N 0.26 0.21 -2.67; N -0.01 2.80 -0.06; Hf 0.21 -2.06 2.03; Hf -2.11 0.27 2.02; Hf -2.10 -2.04 -0.29; Hf 2.49 0.33 1.89; Hf 2.50 -2.00 -0.31; Hf -2.01 0.31 -2.55; Hf 0.25 2.57 2.02; Hf 0.21 -2.02 -2.59; Hf -2.11 2.54 -0.30; N -2.05 -2.01 1.98"}, "path": {"about": "Energies here are r²SCAN's with the quicker settings, over form A, which is the lowest with the final ones. These hops can be repeated without end, and each round advances the guest by 1.6 Å along [1 0 -1] on average.", "forms": {"A": {"energy, eV": 0.0, "form": "The guest is on a site of Hf, 0.1 Å from its centre. Empty site: Hf (4.4 Å from the guest)."}, "B": {"energy, eV": 0.08, "form": "The guest is on a site of Hf, 0.42 Å from its centre. Empty site: Hf (2.8 Å from the guest)."}}, "hops": [{"from": "B", "to": "B", "in which": "an atom of Hf moves 3.11 Å", "top, eV": 3.17}, {"from": "B", "to": "B", "in which": "the guest moves 2.37 Å", "top, eV": 0.63}]}, "run_times": ["r²SCAN relaxation of the perfect supercell, in our DFT code (128 atoms): 129 s on 16 vCPUs (AMD EPYC).", "r²SCAN single points at the full cutoff, on the fine mesh with a search for lower electronic states, and on the coarse mesh, in our DFT code (128 atoms): 49 s on one H100.", "single points in PBEsol, RPBE, optB86b-vdW, in our DFT code, 4 runs (127 to 128 atoms): 206 to 1,312 s each on 8 vCPUs (AMD EPYC, Intel Xeon).", "relaxations of a reference crystal or molecule in each functional, in our DFT code, 8 runs (2 to 8 atoms): 8 to 22 s each on 8 vCPUs (AMD EPYC).", "a search for forms and paths with the learned potential PET-OMat-S 1.0, which only proposes structures (127 atoms): 675 s on 8 vCPUs (AMD EPYC).", "a stretch of the search for the lowest path, which is many r²SCAN relaxations and elastic bands, in our DFT code, 2 runs (127 atoms): 116 to 3,130 s each on 16 vCPUs (Intel Xeon).", "r²SCAN single points at the full cutoff, on the fine mesh with a search for lower electronic states, and on the coarse mesh, in our DFT code, 6 runs (127 to 128 atoms): 784 to 2,163 s each on 32 vCPUs (AMD EPYC, AMD EPYC 9755, Intel Xeon).", "a search for single sites' forms with the learned potential PET-OMat-S 1.0, which only proposes structures, 2 runs (127 to 128 atoms): 97 to 274 s each on 4 vCPUs (AMD EPYC, Intel Xeon).", "r²SCAN relaxations of one site, in our DFT code, 2 runs (127 to 128 atoms): 121 to 127 s each on 8 vCPUs (AMD EPYC)."]}